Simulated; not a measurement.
{"formula": "Sr3La4O9", "space_group": "R3", "property": "spontaneous polarisation and its reversal", "method": {"name": "r²SCAN, by the Berry phase along a path from a relaxed non-polar structure, at 0 K", "program": "The DFT code, with our own scripts for that structure, the path, the branch and the barrier", "known_error": "In our tests on 22 ferroelectric phases, the polarisation at 0 K was typically 28% from the one measured at finite temperature and usually too high, by half or more in all five with barriers under 5 meV per atom. At worst it was 6.6 times the measured one in SrBi₂Ta₂O₉ and 3.5 times in Sn₂P₂S₆, or 1.9 and 2.3 times other published values, which we took up only after seeing those misses. No measurement tests the barrier or the field."}, "notes": ["The polarisation is the change from the reference, a non-polar structure halfway to the reversed crystal, on the one branch that the Berry phase follows over 6 points of a path from there to the crystal, which are interpolated and not relaxed. It is the charge that this route carries, and one that moves other atoms, or turns whole molecules, can give another size or the opposite sign.", "The reference was relaxed with its symmetry held, and is given with its own axes, origin and order of sites.", "The shifts of the crystal's sites run from the reference to the crystal, and are measured from the mean of the O atoms.", "The reference is the top of the path. Another route could be easier.", "The ideal field comes from the path's steepest slope of the energy against the polarisation, with the whole crystal turning over at once. Real crystals switch at far lower fields, by moving the walls between domains, if they don't break down first.", "Of four far references that were found, DFT was given only the two that a learned potential, PET-OMat, chose after relaxing each itself. No value here is the potential's.", "References were sought only in the crystal's primitive cell. An antipolar order that needs a larger cell wasn't tried, and could lie far lower, even below the crystal.", "The remaining notes are on the crystal's structure and ground state.", "The gap in r²SCAN is typically 20 to 30% too narrow, by our tests."], "caution": "Some of these results are doubtful; see the notes after them.", "structure": {"cell": {"a": 6.197, "c": 26.864}, "sites": [["Sr", "3a", 0, 0, 0], ["Sr", "3a", 0, 0, 0.1804], ["Sr", "3a", 0, 0, 0.5676], ["La", "3a", 0, 0, 0.3085], ["La", "3a", 0, 0, 0.4365], ["La", "3a", 0, 0, 0.7412], ["La", "3a", 0, 0, 0.8727], ["O", "9b", 0.0002, 0.6186, 0.1522], ["O", "9b", 0.0206, 0.6443, 0.0376], ["O", "9b", 0.0496, 0.3376, 0.9239]], "relaxed_in": "r²SCAN", "starting_structure": "a calculated one from the Alexandria database"}, "values": {"spontaneous_polarisation_μC_per_cm2": 17.3, "switching_barrier_upper_bound_meV_per_atom": 6.3, "polar_well_depth_upper_bound_meV_per_atom": 6.3, "ideal_switching_field_upper_bound_MV_per_cm": 4.8, "its_components_along_the_axes_μC_per_cm2": {"c": -17.3}, "quanta_between_branches_μC_per_cm2": {"c": 145}, "shifts_along_the_polarisation_Å": {"Sr1": 0.09, "Sr2": 0.09, "Sr3": 0.7, "La1": 0.11, "La2": 0.14, "La3": 0.11, "La4": 0.04, "O1": -0.05, "O2": -0.03, "O3": 0.08}, "reference_band_gap_eV": 3.53, "reference_energy_above_the_crystal_meV_per_atom": 6.3, "reference_structure": {"space_group": "R32", "cell": {"a": 6.212, "c": 26.782}, "sites": [["Sr", "3a", 0, 0, 0], ["Sr", "6c", 0, 0, 0.4098], ["La", "6c", 0, 0, 0.1516], ["La", "6c", 0, 0, 0.2809], ["O", "9d", 0.3866, 0, 0], ["O", "18f", 0.0135, 0.634, 0.4432]]}}, "ground_state": {"method": "r²SCAN", "program": "dft", "energy_above_hull_meV_per_atom": 113, "magnetic_order": "none"}, "notes_on_the_results": {"notes": ["The path has a gap at every point that was calculated.", "The search went on to far references, which take a large shear, or a shift of over 1.2 Å for some atom or 0.56 Å as a root mean square. Their paths' values are printed only for comparison, since a real crystal may well not switch by so long a route.", "A far one, in space group R-3, lies 78.2 meV per atom above the crystal. Its unrelaxed path's barrier is 127 meV per atom, and it carries 17.3 μC/cm².", "A far one, in space group P-1, lies 35.2 meV per atom above the crystal. Its unrelaxed path's barrier is 277 meV per atom, and it carries 17.3 μC/cm².", "The remaining notes are on the crystal's structure and ground state.", "Another structure of this formula, one from the Materials Project in space group Cc, lies 74 meV per atom below the crystal."]}, "run_times": {"this_property": ["r²SCAN relaxation, 2 runs (16 atoms, 32 k-points): 23 s (6 steps) and 26 s (10 steps) on 4 vCPUs (AMD EPYC).", "r²SCAN relaxation, 2 runs (16 atoms): 11 s (48 k-points, 2 steps) and 16 s (32 k-points, 10 steps) on 16 vCPUs (AMD EPYC).", "r²SCAN single point (16 atoms, 196 k-points): 28 s on 4 vCPUs (AMD EPYC).", "r²SCAN single point, 2 runs (16 atoms): 12 s (196 k-points) and 14 s (144 k-points) on 16 vCPUs (AMD EPYC).", "r²SCAN single point with band energies, 3 runs (16 atoms, 32 k-points): from 11 s (bands at 6 k-points) to 32 s (bands at 39 k-points) on 4 vCPUs (AMD EPYC), summing to 55 s.", "r²SCAN single point with band energies, 3 runs (16 atoms): from 10 s (32 k-points, bands at 50 k-points) to 25 s (48 k-points, bands at 155 k-points) on 16 vCPUs (AMD EPYC), summing to 46 s.", "r²SCAN single point with Berry-phase polarisation, 25 runs (16 atoms, 4×4×4 k-mesh): 12 to 37 s each on 4 vCPUs (AMD EPYC), summing to 9.3 min.", "The learned potential PET-OMat, screening of polarisation-switching paths (16 atoms, 4 paths): 26 s on 4 vCPUs (AMD EPYC).", "Together these used 74 vCPU-minutes."]}}